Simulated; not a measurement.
{"formula": "Zr2B3", "space_group": "Cmcm", "property": "Bader charges", "method": {"name": "r²SCAN, with Bader's analysis of the density", "program": "our DFT code", "known_error": "In our tests on over 100 crystals, our DFT code's and VASP's mean charges of an element differed by 0.01 e in the median, and by about 0.3 e at most, in perchlorates, where our DFT code's match a calculation with all the electrons."}, "notes": ["Sites are numbered by element in the order of the structure's list, and are given only where an element's atoms differ by 0.05 e or more.", "A Bader charge is not an oxidation state: in a salt it's usually smaller, and in an alloy it also counts how the atoms share the space.", "Our own script averages the atoms' charges, and gives any maximum of the density on a bond between two like atoms of a non-metal or metalloid to those atoms.", "Electrons between the atoms, as in an electride, count as an atom's unless the density has a maximum there."], "structure": {"cell": {"a": 3.541, "b": 20.433, "c": 3.198}, "sites": [["Zr", "4c", 0, 0.0674, 0.25], ["Zr", "4c", 0, 0.7982, 0.25], ["B", "4c", 0, 0.3873, 0.25], ["B", "4c", 0, 0.4776, 0.25], ["B", "4c", 0, 0.6581, 0.25]], "relaxed_in": "r²SCAN", "starting_structure": "a calculated one, made by putting other elements into a structure from the Materials Project or the Crystallography Open Database and relaxing it with the learned potential PET-OMat"}, "values": {"mean_charges_e": {"Zr": 1.45, "B": -0.97}, "charges_of_unlike_sites_e": {"Zr1": 1.67, "Zr2": 1.23, "B1": -0.85, "B2": -0.84, "B3": -1.21}, "mean_basin_volumes_Å3": {"Zr": 13.2, "B": 10.4}}, "ground_state": {"method": "r²SCAN", "program": "our DFT code", "energy_above_hull_meV_per_atom": 28, "magnetic_order": "none"}, "run_times": {"this_property": ["Our DFT code, r²SCAN single point with Bader charges (10 atoms, 768 k-points): 16 s on 4 vCPUs (AMD EPYC)."]}}